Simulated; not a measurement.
{"formula": "PuClF", "space_group": "P-6m2", "property": "relaxed structure and formation energy", "method": {"name": "r²SCAN", "program": "dft", "known_error": "On compounds of Pa to Cm in our tests, with or without rVV10, it missed over 50 measured formation enthalpies by 0.07 to 0.08 eV per atom and 147 volumes by 2.2% on average."}, "notes": ["A learned potential took the relaxation's first steps, and DFT finished it. No distortion of lower symmetry was looked for, except any that an order of spins or orbitals brings, so the crystal may be unstable against one.", "The values with spin–orbit coupling rest on a further run, with no atom moved and the spins started along c. All the others leave it out. With Pa to Cm we haven't tested the coupling's effect on the formation energy against measurement, and it can differ much between functionals and between programs.", "The hull is built from a list of measured and predicted phases of these elements, in the same method. Most of those were relaxed by a learned potential and then loosely by DFT, which in a few left the potential's cell as it was.", "In our tests the cohesive energies of Th to Cm missed by up to 1 eV per atom.", "The density takes Pu's mass number as 244.", "The formation energy is relative to distorted δ-Pu (not its usual form, antiferromagnetic in r²SCAN, unlike the real metal), Cl₂ molecules and F₂ molecules.", "Our list of phases has no other structure of this formula, so none was compared.", "A partly filled 5f shell has several states in r²SCAN, and a calculation can end in one that is up to 0.1 eV per atom above the lowest, with another gap and another ranking of the magnetic orders.", "The moments on plutonium are the spins alone, without the orbital moment, which opposes the spin and is usually as large or larger. The real moments on plutonium, and their order, may be quite different, or they may vanish. With five 5f electrons plutonium's real moment is about 1 μB at most, and with six it is zero, so a larger spin here doesn't mean a larger real moment.", "Plutonium has no stable isotope, so this crystal is radioactive.", "Its gap is called direct or indirect in the zone of the magnetic cell, which is 4 times as large as the crystal's primitive cell and folds its bands. r²SCAN puts the filled 5f levels of plutonium too high and the empty ones too low, so the real gap may be much wider than r²SCAN's, as it was by 1.5 to 2 eV in our tests of three dioxides.", "Its two gaps alone don't show whether spin–orbit coupling has inverted the bands.", "With spin–orbit coupling a gap in r²SCAN is usually too narrow, unless the bands are inverted, so it needn't be nearer the real one than the gap without.", "r²SCAN can choose the wrong magnetic order, or give one to a crystal that really has none."], "values": {"formation_energy_eV_per_atom": -3.004, "energy_above_hull_meV_per_atom": 26, "cohesive_energy_eV_per_atom": 4.81, "band_gap_eV": 0.66, "gap_is_direct": false, "least_direct_gap_eV": 0.73, "density_g_per_cm3": 8.67, "volume_Å3_per_atom": 19.06, "magnetic_order": "antiferromagnetic", "kind_of_order_is_decided_in_this_method": true, "net_moment_μB_per_formula_unit": 0.0, "formation_energy_with_spin_orbit_eV_per_atom": -2.92, "band_gap_with_spin_orbit_eV": 0.41, "dimensions_of_bonding": 3, "is_polar": false, "nearest_neighbours_Å": {"Pu–F": 2.45, "Pu–Cl": 3.06}, "neighbours": {"Pu": "3 F at 2.45 Å and 6 Cl at 3.06 Å", "Cl": "6 Pu at 3.06 Å", "F": "3 Pu at 2.45 Å"}, "shortest_distances_of_other_pairs_Å": {"Pu–Pu": 3.65}, "lowest_mixture_of_other_formulas": [{"formula": "Pu4Cl5F4", "space_group": "I4/m", "share_of_atoms": 0.812, "formation_energy_eV_per_atom": -3.062, "structure_is_from": "Alexandria"}, {"formula": "Pu2ClF4", "space_group": "R-3m", "share_of_atoms": 0.146, "formation_energy_eV_per_atom": -3.711, "structure_is_from": "Alexandria"}, {"formula": "Pu", "space_group": "C2/m", "share_of_atoms": 0.042, "formation_energy_eV_per_atom": -0.025, "lies_below_the_elements_reference": true, "structure_is_from": "the Materials Project"}], "energy_above_that_mixture_meV_per_atom": 26}, "structure": {"cell": {"a": 4.251, "c": 3.654}, "sites": [["Pu", "1a", 0, 0, 0], ["Cl", "1d", "1/3", "2/3", 0.5], ["F", "1e", "2/3", "1/3", 0]], "relaxed_in": "r²SCAN", "before_relaxation": {"source": "a calculated one from the Alexandria database", "space_group": "P-6m2", "cell": {"a": 4.219, "c": 3.828}, "sites": [["Pu", "1a", 0, 0, 0], ["Cl", "1d", "1/3", "2/3", 0.5], ["F", "1e", "2/3", "1/3", 0]]}}, "notes_on_the_results": {"notes": ["Through its 6 Cl and 3 F, Pu shares faces with 8 Pu, and corners with 12 Pu."]}, "run_times": {"relaxation_and_ground_state": ["The learned potential PET-OMat, first guess at the structure, which DFT may not use (3 atoms): 10 s on 4 vCPUs (AMD EPYC).", "r²SCAN single point, 14 runs (spin-polarised): from 18 s (3 atoms, 392 k-points, light settings) to 91 s (6 atoms, 720 k-points) on 4 vCPUs (Intel Xeon), summing to 11 min.", "r²SCAN single point (12 atoms, 360 k-points, spin-polarised): 47 s on 16 vCPUs (Intel Xeon).", "r²SCAN relaxation, 2 runs (spin-polarised): 71 s (6 atoms, 150 k-points, 6 steps) and 2.8 min (3 atoms, 810 k-points, 5 steps) on 4 vCPUs (Intel Xeon).", "r²SCAN relaxation (12 atoms, 360 k-points, spin-polarised, 6 steps): 4.8 min on 16 vCPUs (Intel Xeon).", "r²SCAN single point with band energies, 2 runs (12 atoms, 360 k-points, spin-polarised): 1.8 min (bands at 137 k-points) and 2.2 min (bands at 29 k-points) on 16 vCPUs (Intel Xeon).", "r²SCAN single point with band energies (12 atoms, 60 k-points, bands at 14 k-points, spin-polarised): 2.0 min on 4 vCPUs (Intel Xeon).", "r²SCAN+SOC single point with band energies, 2 runs (12 atoms, 60 k-points): 4.7 min (bands at 14 k-points) and 15 min (with a search for the band edges over many further k-points) on 16 vCPUs (Intel Xeon).", "Together these used 8.8 vCPU-hours."]}}